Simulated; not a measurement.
{"formula": "Ca2CoTiO6", "space_group": "P2_1/c", "property": "relaxed structure and formation energy", "method": {"name": "r²SCAN+U (U = 2.3 eV on Co and 1.4 eV on Ti)", "program": "dft", "known_error": "On oxides and halides with a U in our tests, it missed measured formation enthalpies by 0.03 eV per atom and volumes by 1% on average. Its competing phases and elements may have used any of our builds. Put on one zero, their energies agreed within 0.13 meV per atom in nine of ten, but about one magnetic run in fifty ended in another state."}, "notes": ["A learned potential took the relaxation's first steps, and DFT finished it. No distortion of lower symmetry was looked for, except any that an order of spins or orbitals brings, so the crystal may be unstable against one.", "The hull is built from a list of measured and predicted phases of these elements, in the same method. Most of those were relaxed by a learned potential and then loosely by DFT, which in a few left the potential's cell as it was.", "The energies of the metals with a U, and of O₂, F₂ and Cl₂, each have a shift that is fitted to measured formation enthalpies.", "A label such as O1 counts that element's sites, in the structure's order.", "The formation energy is relative to fcc Ca, Co's fitted energy, Ti's fitted energy and O₂'s fitted energy.", "Our list of phases has no other structure of this formula, so none was compared.", "Its gap is called direct or indirect in the zone of the magnetic cell, which is twice as large as the crystal's primitive cell and folds its bands.", "In our tests on oxides, the gap in r²SCAN with a U missed measured ones by 0.5 eV on average, and was about as often too wide as too narrow.", "r²SCAN+U can choose the wrong magnetic order, or give one to a crystal that really has none."], "caution": "Some of these results are doubtful; see the notes after them.", "values": {"formation_energy_eV_per_atom": -2.671, "energy_above_hull_meV_per_atom": 53, "band_gap_eV": 1.45, "gap_is_direct": false, "least_direct_gap_eV": 1.47, "density_g_per_cm3": 4.45, "volume_Å3_per_atom": 10.55, "magnetic_order": "antiferromagnetic", "kind_of_order_is_decided_in_this_method": true, "net_moment_μB_per_formula_unit": 0.0, "dimensions_of_bonding": 3, "is_polar": false, "nearest_neighbours_Å": {"Co–O": 1.87, "Ti–O": 1.94, "Ca–O": 2.34}, "neighbours": {"Ca": "10 O (8 at 2.34 to 2.62 and 2 at 2.95 to 2.98 Å) [2 more O at 3.15 to 3.16 Å]", "Co": "6 O (2 at 1.87 and 4 at 1.88 Å) [CoO₆ octahedron]", "Ti": "6 O (2 at 1.94 and 4 at 1.95 Å) [TiO₆ octahedron]", "O1": "1 Co at 1.88 Å, 1 Ti at 1.95 Å (Co–O–Ti 157°) and 3 Ca (1 at 2.35, 1 at 2.57 and 1 at 2.60 Å)", "O2": "1 Co at 1.88 Å, 1 Ti at 1.95 Å (Co–O–Ti 157°) and 3 Ca (1 at 2.35, 1 at 2.56 and 1 at 2.62 Å)", "O3": "1 Co at 1.87 Å, 1 Ti at 1.94 Å (Co–O–Ti 158°) and 4 Ca (2 at 2.34 to 2.44 and 2 at 2.95 to 2.98 Å)"}, "shortest_distances_of_other_pairs_Å": {"Ca–Co": 3.1, "Ca–Ti": 3.1, "Ca–Ca": 3.7, "Co–Ti": 3.74}, "lowest_mixture_of_other_formulas": [{"formula": "CaTiO3", "space_group": "Pnma", "share_of_atoms": 0.5, "formation_energy_eV_per_atom": -3.455, "structure_is_from": "the Materials Project"}, {"formula": "CaCo2O4", "space_group": "Pmmn", "share_of_atoms": 0.35, "formation_energy_eV_per_atom": -1.879, "structure_is_from": "the Materials Project"}, {"formula": "CaO2", "space_group": "C2/c", "share_of_atoms": 0.15, "formation_energy_eV_per_atom": -2.259, "structure_is_from": "OQMD"}], "energy_above_that_mixture_meV_per_atom": 53}, "structure": {"cell": {"a": 5.293, "b": 5.324, "c": 9.16, "beta": 125.18}, "sites": [["Ca", "4e", 0.2424, 0.036, 0.7494], ["Co", "2a", 0, 0, 0], ["Ti", "2d", 0.5, 0, 0.5], ["O", "4e", 0.1721, 0.2181, 0.4645], ["O", "4e", 0.2468, 0.7096, 0.4644], ["O", "4e", 0.3132, 0.0124, 0.2449]], "relaxed_in": "r²SCAN+U (U = 2.3 eV on Co and 1.4 eV on Ti)", "before_relaxation": {"source": "a calculated one from the Alexandria database", "space_group": "P2_1/c", "cell": {"a": 5.343, "b": 5.378, "c": 9.245, "beta": 125.25}, "sites": [["Ca", "4e", 0.2409, 0.0385, 0.7489], ["Co", "2a", 0, 0, 0], ["Ti", "2d", 0.5, 0, 0.5], ["O", "4e", 0.1717, 0.2179, 0.4642], ["O", "4e", 0.2456, 0.7106, 0.4622], ["O", "4e", 0.3163, 0.0132, 0.245]]}}, "notes_on_the_results": {"notes": ["Through its 10 O, Ca shares faces with 2 Ca, 2 Co and 2 Ti, edges with 4 Ca, 2 Co and 2 Ti, and corners with 8 Ca. Through its 6 O, Co shares faces with 4 Ca, edges with 4 Ca, and corners with 6 Ti. Through its 6 O, Ti shares faces with 4 Ca, edges with 4 Ca, and corners with 6 Co.", "Occupations of the d shells' natural orbitals, out of 1 for each spin, with U = 2.3 eV on Co and 1.4 eV on Ti: Co, majority 1.00, 0.99 × 2, 0.52 × 2 and minority 0.99 × 2, 0.41, 0.39, 0.23; Ti, 0.29, 0.28, 0.20, 0.19, 0.18 in both spins.", "The electrons with a U may settle in several states, and this is the lowest that a search found in this cell."]}, "run_times": {"relaxation_and_ground_state": ["The learned potential PET-OMat, first guess at the structure, which DFT may not use (20 atoms): 13 s on 4 vCPUs (AMD EPYC).", "r²SCAN+U single point, 18 runs: from 17 s (20 atoms, 48 k-points, light settings) to 62 s (40 atoms, 12 k-points, spin-polarised, light settings) on 4 vCPUs (AMD EPYC), summing to 12 min.", "r²SCAN+U single point, 21 runs (spin-polarised): from 12 s (20 atoms, 48 k-points, light settings) to 70 s (40 atoms, 96 k-points) on 16 vCPUs (AMD EPYC), summing to 11 min.", "r²SCAN+U search for the lowest filling of the orbitals, 3 runs (spin-polarised, light settings): from 57 s (40 atoms, 9 k-points) to 11 min (20 atoms, 12 k-points) on 4 vCPUs (AMD EPYC), summing to 22 min.", "r²SCAN+U relaxation, 3 runs (spin-polarised): from 19 s (20 atoms, 48 k-points, 5 steps) to 55 s (40 atoms, 48 k-points, 6 steps) on 16 vCPUs (AMD EPYC), summing to 98 s.", "r²SCAN+U single point with band energies, 3 runs (40 atoms, 96 k-points, spin-polarised): from 67 s (bands at 15 k-points) to 1.7 min (bands at 46 k-points) on 16 vCPUs (AMD EPYC), summing to 4.2 min.", "Together these used 6.8 vCPU-hours."]}}